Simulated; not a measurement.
{"formula": "YScTeO6", "space_group": "P-31c", "property": "lattice thermal conductivity", "of": {"temperature_K": 600}, "method": {"name": "the phonons' Boltzmann equation with three-phonon, four-phonon and isotope scattering, and wave-like tunnelling between branches, on forces from r²SCAN", "program": "The DFT code, phono3py 4.13 and FourPhonon 1.3, with our own scripts for the force constants", "known_error": "In our test of r²SCAN near 300 K on 44 crystals that are bonded in three dimensions, it lay typically 13% above single crystals' measured values and 50% above polycrystals', and one in ten was off by a factor of 2."}, "notes": ["The crystal is taken as perfectly ordered, and any mixing of its elements on one kind of site, as in a solid solution, would usually lower the conductivity, and greatly if their masses differ widely.", "The conductivity is a mean over directions, for the perfect lattice as it is at 0 K, whether or not that survives to this temperature.", "The force constants were fitted to the forces in 78 randomly displaced supercells, with Born charges found by perturbation theory with r²SCAN.", "The strongest bonds set the cubic forces' share, which says little of a loosely held atom.", "The carriers' medians are weighted by the heat that each mode carries, and that of the free path needn't be the product of the other two. These medians follow whichever modes still carry the heat, so more scattering can raise them.", "Branches are counted from the lowest at each wavevector.", "The phonons' mesh has 405 wavevectors, and a listed mode's share of the heat is that of all its equivalent wavevectors together. The modes nearest Γ also stand for the longer waves that the mesh misses, so their shares, and those of the lowest frequencies, depend on the mesh.", "Tunnelling between branches is in the conductivity, and is left out of the shares of the heat and of the medians.", "Wavevectors q are in the reciprocal axes of the conventional cell.", "The values leave out spin–orbit coupling.", "The remaining notes are on the crystal's structure and ground state.", "The gap in r²SCAN is typically 20 to 30% too narrow, by our tests."], "values": {"conductivity_W_per_m_K": 4.7, "conductivity_by_axis_W_per_m_K": {"a": 5.1, "b": 5.1, "c": 3.9}, "isotopically_pure_conductivity_W_per_m_K": 4.7, "conductivity_in_100_nm_grains_W_per_m_K": 3.5, "conductivity_by_axis_within_one_100_nm_grain_W_per_m_K": {"a": 3.8, "b": 3.8, "c": 3.1}, "frequency_below_which_heat_is_carried_in_100_nm_grains_cm-1": {"50%": 80, "90%": 230}, "percent_of_heat_by_the_lowest_three_branches_in_100_nm_grains": 63, "lattice_thermal_diffusivity_mm2_per_s": 1.6, "isochoric_heat_capacity_MJ_per_m3_K": 2.95, "heat_carriers": {"median_free_path_nm": 24, "median_speed_km_per_s": 3.3, "median_lifetime_ps": 6.4, "percent_of_heat_capacity_that_carries_half_the_heat": 0.79}, "frequency_below_which_heat_is_carried_cm-1": {"50%": 73, "90%": 183}, "percent_of_heat_by_frequency_cm-1": {"0 to 50": 21, "50 to 100": 53, "100 to 150": 13, "150 to 200": 4, "200 to 250": 3, "250 to 300": 0, "300 to 350": 2, "over 350": 3}, "percent_of_heat_by_branch": {"1": 28, "2": 20, "3": 24, "4": 6, "5": 6, "6": 2, "7 to 54": 15}, "modes_that_carry_the_most_heat": [{"branch": 3, "at": "q = (1/9, 0, 0)", "equivalent_wavevectors": 6, "frequency_cm-1": 59, "speed_km_per_s": 7.1, "lifetime_ps": 16, "percent_of_heat": 9.5}, {"branch": 1, "at": "q = (1/9, 0, 1/5)", "equivalent_wavevectors": 12, "frequency_cm-1": 35, "speed_km_per_s": 3.4, "lifetime_ps": 28, "percent_of_heat": 6.2}, {"branch": 3, "at": "q = (1/9, 0, 1/5)", "equivalent_wavevectors": 12, "frequency_cm-1": 73, "speed_km_per_s": 6.4, "lifetime_ps": 6.4, "percent_of_heat": 5.1}, {"branch": 1, "at": "q = (1/9, 0, 0)", "equivalent_wavevectors": 6, "frequency_cm-1": 28, "speed_km_per_s": 3.4, "lifetime_ps": 37, "percent_of_heat": 4.8}, {"branch": 2, "at": "q = (1/9, 0, 1/5)", "equivalent_wavevectors": 12, "frequency_cm-1": 41, "speed_km_per_s": 4.0, "lifetime_ps": 13, "percent_of_heat": 3.9}, {"branch": 3, "at": "q = (0, 0, 1/5)", "equivalent_wavevectors": 2, "frequency_cm-1": 40, "speed_km_per_s": 5.6, "lifetime_ps": 22, "percent_of_heat": 2.5}, {"branch": 1, "at": "q = (1/9, 0, 2/5)", "equivalent_wavevectors": 12, "frequency_cm-1": 51, "speed_km_per_s": 3.1, "lifetime_ps": 16, "percent_of_heat": 2.3}, {"branch": 2, "at": "q = (1/9, 0, 0)", "equivalent_wavevectors": 6, "frequency_cm-1": 35, "speed_km_per_s": 4.3, "lifetime_ps": 10, "percent_of_heat": 2.2}], "heat_capacity_weighted_anharmonic_linewidth_percent_of_frequency": 2.6, "cubic_forces_at_classical_thermal_displacements_percent_of_harmonic": 19, "four_phonon_percent_of_heat_carrying_phonons_scattering": 6, "tunnelling_percent_of_conductivity": 10}, "structure": {"cell": {"a": 5.288, "c": 9.586}, "sites": [["Y", "2b", 0, 0, 0], ["Sc", "2c", "1/3", "2/3", 0.25], ["Te", "2d", "2/3", "1/3", 0.25], ["O", "12i", 0.0255, 0.3697, 0.6379]], "relaxed_in": "r²SCAN", "starting_structure": "a calculated one from the Alexandria database"}, "ground_state": {"method": "r²SCAN", "program": "dft", "energy_above_hull_meV_per_atom": 33, "magnetic_order": "none"}, "notes_on_the_results": {"notes": ["The conductivity would be 5% higher without four-phonon scattering, and 1% higher in the relaxation-time approximation.", "Our own correction for the longest sound waves, which phono3py's mesh samples poorly, gives 14% of the conductivity.", "The grains' walls are taken to scatter every phonon. The conductivity in grains includes 0.48 W/(m K) of tunnelling, which was calculated again with the walls' scattering added to the modes' widths. The values by axis within one grain include tunnelling.", "Tunnelling isn't calculated again for the mean values without four-phonon scattering and with one isotope of each element, but is held at 0.48 W/(m K).", "By the fitted force constants, the lowest optical mode at Γ is 112 cm⁻¹, moving the atoms mostly perpendicular to c, with 50% of its kinetic energy on Te, 33% on O and 17% on Sc; and the lowest mode of the waves that double the cell, at M, is 57 cm⁻¹, with 49% of its kinetic energy on Y, 22% on Sc, 15% on O and 15% on Te. A mode can be low because its atoms are heavy, so these shares needn't show which atom is held most loosely.", "A separate calculation of its harmonic spectrum, by frozen waves, found no imaginary mode at its own wavevectors."]}, "run_times": {"this_property": ["Drawing of randomly displaced supercells: 2 s on 4 vCPUs (AMD EPYC).", "r²SCAN single point, 76 runs: from 7 s (72 atoms, 6 k-points) to 26 s (90 atoms, 2×2×2 k-mesh) on 16 vCPUs, summing to 15 min.", "r²SCAN single point, 6 runs (54 atoms, 6 k-points): 19 to 20 s each on 4 vCPUs (AMD EPYC), summing to 2.0 min.", "r²SCAN DFPT permittivity and Born charges with their ground state (18 atoms, 48 k-points, further k-points of its own for the field's response): 16 s on 16 vCPUs (AMD EPYC).", "phono3py and FourPhonon, phonon Boltzmann transport with three-phonon scattering and randomly sampled four-phonon processes, after a fit of force constants to given forces (18 atoms, 405 three-phonon q-points): 3.4 min on 16 vCPUs (AMD EPYC).", "Together these used 5.2 vCPU-hours."]}}